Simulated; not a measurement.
{"formula": "Mg6RhGa12", "space_group": "R-3", "property": "electric field gradients and quadrupole couplings", "method": {"name": "r²SCAN", "program": "dft", "known_error": "In our tests on 74 crystals, 83 quadrupole couplings of various elements lay typically 10% from the measured ones, and within 25% four times in five, though small ones can be far off."}, "notes": ["The gradients are for atoms at rest. Vzz is the tensor's principal value of largest size. A coupling is the size of eQVzz/h, for the isotope's tabulated quadrupole moment Q (Stone, IAEA, INDC(NDS)-0833, 2021). A site's number counts its element's sites in the structure's order."], "caution": "Some of these results are doubtful; see the notes after them.", "values": {"sites": {"Mg": {"Vzz_1e21_V_per_m2": -0.59, "asymmetry": 0.96, "isotope": "25Mg", "quadrupole_coupling_size_MHz": 2.83, "highest_NQR_line_MHz": 0.754}, "Rh": {"Vzz_1e21_V_per_m2": 0.95, "asymmetry": 0.0}, "Ga1": {"Vzz_1e21_V_per_m2": -7.91, "asymmetry": 0.65, "Vzz_axis": "at 37° to its shortest bond (to Ga)", "isotope": "69Ga", "quadrupole_coupling_size_MHz": 32.7, "highest_NQR_line_MHz": 17.5}, "Ga2": {"Vzz_1e21_V_per_m2": -6.39, "asymmetry": 0.47, "Vzz_axis": "towards a neighbouring Ga", "isotope": "69Ga", "quadrupole_coupling_size_MHz": 26.4, "highest_NQR_line_MHz": 13.7}}}, "structure": {"cell": {"a": 10.593, "c": 10.539}, "sites": [["Mg", "18f", 0.022, 0.4247, 0.7182], ["Rh", "3a", 0, 0, 0], ["Ga", "18f", 0.0587, 0.1854, 0.8161], ["Ga", "18f", 0.0551, 0.8646, 0.4007]], "relaxed_in": "r²SCAN", "starting_structure": "a calculated one from the Alexandria database"}, "ground_state": {"method": "r²SCAN", "program": "dft", "energy_above_hull_meV_per_atom": 113, "magnetic_order": "none"}, "notes_on_the_results": {"notes": ["By Löwdin's projections, Ga1's p orbital along the axis of Vzz holds 0.96 electrons, and the two across it 0.77 each on average; Ga2's p orbital along the axis of Vzz holds 0.83 electrons, and the two across it 0.74 each on average. These counts move charge from anions to cations, so they compare only between sites with like neighbours, and to about 0.03 electron. In our tests an imbalance of under 0.2 electron followed the gradient poorly.", "At Mg and Rh, a coarser mesh of k-points may change the gradient by up to a quarter, or by 0.04 × 10²¹ V/m² where it is small.", "Where the asymmetry is near 1, Vzz's sign and axis say little."]}, "run_times": {"this_property": ["r²SCAN single point with electric field gradients, 2 runs (19 atoms): 24 s (275 k-points) and 41 s (540 k-points) on 16 vCPUs (Intel Xeon).", "r²SCAN single point (19 atoms, 275 k-points): 33 s on 16 vCPUs (Intel Xeon).", "Together these used 26 vCPU-minutes."]}}